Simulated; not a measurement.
{"formula": "Fe2SnBr8", "space_group": "C2/m", "property": "magnetic ground state among collinear orders", "method": {"name": "r²SCAN+U+rVV10 (U = 2.5 eV on Fe)", "program": "dft", "known_error": "On oxides and halides with a U in our tests, it told rightly whether a magnet has a net moment or is an antiferromagnet in 158 of 184, missed measured ordered moments by 0.3 μB on average, and gave an order to 10 of 11 that really have none. Its competing phases and elements may have used any of our builds. Put on one zero, their energies agreed within 0.13 meV per atom in nine of ten, but about one magnetic run in fifty ended in another state."}, "notes": ["The moments are spins alone, and a site's is that within a sphere whose radius is about 0.4 of its atom's shortest bond.", "A label such as Br1 counts that element's sites, in the structure's order.", "The values with spin–orbit coupling rest on a further run, with no atom moved and the spins started along c. All the others leave it out.", "In our tests on five chlorides and bromides, the gap in r²SCAN with a U was up to 1.5 eV too narrow."], "caution": "Some of these results are doubtful; see the notes after them.", "structure": {"cell": {"a": 13.889, "b": 7.886, "c": 6.655, "beta": 96.85}, "sites": [["Fe", "4i", 0.185, 0, 0.6314], ["Sn", "2a", 0, 0, 0], ["Br", "4i", 0.182, 0, 0.2743], ["Br", "4i", 0.3458, 0, 0.7662], ["Br", "8j", 0.0961, 0.2342, 0.7418]], "relaxed_in": "r²SCAN+U+rVV10 (U = 2.5 eV on Fe)", "starting_structure": "a calculated one, made by putting other elements into a structure from the Materials Project or the Crystallography Open Database and relaxing it with the learned potential PET-OMat"}, "values": {"magnetic_order": "antiferromagnetic", "kind_of_order_is_decided_in_this_method": true, "net_moment_μB_per_formula_unit": 0.0, "site_moments_μB": {"Fe": [3.84, -3.84], "Br1": [0.11, -0.11], "Br2": [0.16, -0.16], "Br3": [0.12, -0.12]}, "with_spin_orbit": {"sizes_of_spin_moments_μB": {"Fe": 3.84, "Br": 0.13}}, "without_it_on_the_same_k_points": {"sizes_of_spin_moments_μB": {"Fe": 3.84, "Br": 0.13}}, "list_of_orders": [{"order": "the ground state's order (spins opposed in all of the Fe–Fe pairs at 4.76 Å, all at 5.22 Å, all at 6.44 Å and none at 6.64 Å)", "energy_meV_per_magnetic_atom": -19.3}, {"order": "spins opposed in half of the Fe–Fe pairs at 4.76 Å, all at 5.22 Å, half at 6.44 Å and none at 6.64 Å", "energy_meV_per_magnetic_atom": -17.1}, {"order": "spins opposed in none of the Fe–Fe pairs at 4.76 Å, all at 5.22 Å, all at 6.44 Å and all at 6.64 Å", "energy_meV_per_magnetic_atom": -16.5}, {"order": "spins opposed in half of the Fe–Fe pairs at 4.76 Å, none at 5.22 Å, half at 6.44 Å and all at 6.64 Å", "energy_meV_per_magnetic_atom": -15.1}, {"order": "parallel spins", "energy_meV_per_magnetic_atom": 0}]}, "ground_state": {"method": "r²SCAN+U+rVV10", "program": "dft", "energy_above_hull_meV_per_atom": 137}, "notes_on_the_results": {"notes": ["By their coarse meshes of k-points, the list's energies can be several meV off.", "Spins are opposed in all of the Fe–Fe pairs at 4.76 Å and in all at 5.23 Å. The spins form alternating (110) layers, 2.5 to 4.3 Å apart.", "This is the lowest state found from 18 collinear starts. The list's distances and energies, per Fe, are from rougher runs with fewer k-points, on the structure relaxed from parallel spins. With the two compared states relaxed and with the full k-points, this state lies 21 meV per Fe below parallel spins. The list leaves out further states, from −14.5 up."]}}